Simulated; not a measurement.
{"formula": "Fe2NiPt3", "space_group": "P4/mmm", "property": "plasma frequency and Fermi velocity", "method": {"name": "r²SCAN", "program": "The DFT code and BoltzTraP2 26.3.1", "known_error": "In our tests on 28 metals, its plasma frequencies missed the measured ones by 13% in the median and were mostly too high, most of all in the magnets Fe and FeSn, at 1.7 and 2.6 times the measured."}, "notes": ["BoltzTraP2 interpolated the bands from 225 irreducible k-points. The sums over the Fermi surface are at 300 K, without spin–orbit coupling. The plasma frequency is Drude's, unscreened. All electrons are taken to have one mean free path λ, which isn't calculated. Correlations that make electrons heavier are left out.", "These are the figures of the magnetic order that is given, and can change much with that order.", "The remaining notes are on the crystal's structure and ground state.", "r²SCAN puts the magnetic metals Cr, Fe and Co too low in energy beside many of their compounds, so one that has been made can seem unstable, most of all where that element is among its competing phases.", "r²SCAN can give a metal moments that are too large, or that the real one lacks, and can choose the wrong order."], "caution": "The crystal's structure or ground state is in some doubt; see the notes after the results.", "values": {"plasma_frequency_eV": 6.53, "rms_fermi_velocity_1e5_m_per_s": 4.84, "resistivity_times_mean_free_path_1e-16_ohm_m2": 7.4, "lowest_plasma_frequency_eV": 5.63, "highest_plasma_frequency_eV": 6.94, "resistivity_times_mean_free_path_along_best_axis_1e-16_ohm_m2": 6.01, "resistivity_times_mean_free_path_along_worst_axis_1e-16_ohm_m2": 13.8, "spin_polarisation_of_current_percent": 44}, "structure": {"cell": {"a": 2.718, "c": 11.081}, "sites": [["Fe", "2g", 0, 0, 0.331], ["Ni", "1a", 0, 0, 0], ["Pt", "1d", 0.5, 0.5, 0.5], ["Pt", "2h", 0.5, 0.5, 0.1631]], "relaxed_in": "r²SCAN", "starting_structure": "a calculated one from the Alexandria database"}, "ground_state": {"method": "r²SCAN", "program": "dft", "energy_above_hull_meV_per_atom": 51, "magnetic_order": "ferromagnetic"}, "notes_on_the_results": {"notes": ["The plasma frequency is 6.94 eV in the ab plane and 5.63 along c, with a root mean square of 6.53.", "The resistivity times λ is 6.01 × 10⁻¹⁶ Ω m² in the ab plane and 13.8 along c, with a harmonic mean of 7.40.", "The mean plasma frequency is 5.53 eV for the majority spin and 3.47 eV for the minority spin, which add in squares. In these sums the two spins have 0.15 and 0.80 states per eV and atom, with root-mean-square velocities of 10.3 and 2.80 × 10⁵ m/s. With one relaxation time, the current's spin polarisation is 44%, in favour of the majority spin.", "The remaining notes are on the crystal's structure and ground state.", "Another structure of this formula, one from Alexandria in space group Cmmm, lies 43 meV per atom below the crystal."]}, "run_times": {"this_property": ["r²SCAN single point with band energies, 3 runs (6 atoms, 1,296 k-points, spin-polarised): from 13 s (bands at 98 k-points) to 19 s (bands at 320 k-points) on 16 vCPUs (AMD EPYC), summing to 50 s.", "BoltzTraP2, band interpolation and Boltzmann transport, 2 runs (6 atoms, 19 bands): 34 s (98 irreducible k-points) and 35 s (225 irreducible k-points) on 4 vCPUs (AMD EPYC).", "Together these used 18 vCPU-minutes."]}}